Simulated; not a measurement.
{"formula": "Ba2YWO6", "space_group": "C2/m", "property": "lattice thermal conductivity", "of": {"temperature_K": 300}, "method": {"name": "the phonons' Boltzmann equation with three-phonon, four-phonon and isotope scattering but none by spins, and wave-like tunnelling between branches, on forces from r²SCAN+U", "program": "The DFT code, phono3py 4.13 and FourPhonon 1.3, with our own scripts for the force constants", "known_error": "Our test against measurement left out runs that failed such a check."}, "notes": ["The crystal is taken as perfectly ordered, and any mixing of its elements on one kind of site, as in a solid solution, would usually lower the conductivity, and greatly if their masses differ widely.", "The forces are those of the antiferromagnetic state that was calculated, at 0 K. Heat that the spins carry is left out, and so is their scattering of phonons. That scattering would lower the lattice's part, above all where the spins are disordered. In our test at 300 K, MnF₂, MnO and MnTe, and NiO and Fe₂O₃ with a U, came out at 0.7 to 1.4 times their measured conductivities, but Cr₂O₃ at 3.4 times.", "An element's sites are numbered in the order in which the structure lists them.", "Wavevectors q are in the reciprocal axes of the conventional cell.", "The values leave out spin–orbit coupling.", "The remaining notes are on the crystal's structure and ground state.", "The gap in r²SCAN+U may be too narrow, but a U on Mo or W can also open a gap in a crystal that is really a metal.", "The magnetic orders were compared without spin–orbit coupling, which is strong on W, and can change which is lowest.", "r²SCAN+U can choose the wrong magnetic order, or give one to a crystal that really has none.", "A U can give moments to a compound with one d electron that really has none, as it does the metal SrVO₃, and VO₂, whose ions really pair."], "caution": "Some of these results are doubtful; see the notes after them.", "values": {"conductivity_W_per_m_K": null}, "structure": {"cell": {"a": 8.467, "b": 8.5, "c": 5.923, "beta": 135.49}, "sites": [["Ba", "4g", 0, 0.2512, 0], ["Y", "2c", 0, 0, 0.5], ["W", "2d", 0, 0.5, 0.5], ["O", "4h", 0, 0.2623, 0.5], ["O", "4i", 0.2496, 0, 0.04], ["O", "4i", 0.2832, 0, 0.5416]], "relaxed_in": "r²SCAN+U (U = 3 eV on W)", "starting_structure": "a calculated one from the Alexandria database"}, "ground_state": {"method": "r²SCAN+U", "program": "dft", "energy_above_hull_meV_per_atom": 0, "magnetic_order": "antiferromagnetic"}, "notes_on_the_results": {"notes": ["Those differ slightly, which adds to the error of any difference between the runs, and can by itself fail a check.", "The conductivity isn't settled, since the fitted force constants miss the harmonic forces by 5.7%, where the limit is 5%. That is a failure of the fit, which in a magnet or a metal can come of the electrons changing their state as the atoms move.", "The fitted force constants miss the cubic forces by 35.1%, where the limit is 25%. That is a failure of the fit, which in a magnet or a metal can come of the electrons changing their state as the atoms move. The solution itself came to 2.69 W/(m K), as a mean over directions. That and the figures below may be far off, and count as no values. The force constants were fitted to the forces in 68 randomly displaced supercells, with Born charges found by perturbation theory with PBEsol+U, on the crystal as relaxed in that, with a U of 6.2 eV on W.", "By direction, the solution came to 2.52 W/(m K) along a, 2.64 along b and 2.75 along c, and its principal values are 2.52, 2.64 and 2.91. The lowest lies 6° from a.", "The heat capacity is 2.33 MJ/(m³ K). In displacements as large as classical thermal motion's, the cubic forces are 18% of the harmonic ones. The strongest bonds set that figure, which says little of a loosely held atom. Over all the modes, most of which carry little heat, the phonons' widths are on average 3.8% of their frequencies. Four-phonon collisions make 15% of the scattering of those that carry the heat.", "Half of the heat is carried by phonons below 89 cm⁻¹, and nine tenths below 246, in a spectrum that reaches 818 and whose widest gap runs from 414 to 467. Half is carried by free paths of over 5.2 nm, in modes that hold 4.5% of the heat capacity. Half is carried by phonons that are faster than 2.4 km/s, and half by those that live longer than 3.0 ps. These medians follow whichever modes still carry the heat, so more scattering can raise them.", "By frequency, in steps of 50 cm⁻¹ from zero, the shares of the heat are 26, 27, 28, 6, 4, 3 and 2%, with 4% above 350. By branch, counted from the lowest at each wavevector, the first 6 carry 16, 18, 11, 5, 1 and 1%, and the other 24 together 47%.", "These are the 8 modes with the largest shares of the heat on this mesh of 882 wavevectors, each with its number of equivalent wavevectors, its frequency, speed and lifetime, and their joint share: branch 3 at q = (0, 1/7, 0), ×2, 33 cm⁻¹, 5.6 km/s, 16 ps, 1.9%; branch 3 at q = (5/63, 1/7, −1/9), ×4, 48 cm⁻¹, 5.2 km/s, 7.7 ps, 1.7%; branch 2 at q = (0, 1/7, 0), ×2, 19 cm⁻¹, 3.3 km/s, 38 ps, 1.7%; branch 3 at q = (5/63, 0, −1/9), ×2, 38 cm⁻¹, 5.6 km/s, 9.9 ps, 1.5%; branch 3 at q = (1/7, 0, 0), ×2, 46 cm⁻¹, 5.4 km/s, 7.1 ps, 1.3%; branch 4 at q = (2/9, 0, −1/9), ×2, 50 cm⁻¹, 5.3 km/s, 7.3 ps, 1.2%; branch 2 at q = (5/63, 1/7, −1/9), ×4, 29 cm⁻¹, 3.1 km/s, 12 ps, 0.9%; branch 1 at q = (5/63, 1/7, −1/9), ×4, 24 cm⁻¹, 3.1 km/s, 11 ps, 0.9%. The modes nearest Γ also stand for the longer waves that the mesh misses, so their shares, and those of the lowest frequencies, depend on the mesh. The four-phonon rates are sampled at random, so the lifetime and share of a mode that is scattered mostly that way can be far off.", "It would be 19% higher without four-phonon scattering, the same with one isotope of each element, and 2% lower by relaxation times, which treat every collision as resisting the flow. Tunnelling between modes gives 14% of it, or 0.39 W/(m K), which is left out of the shares of the heat above. Our own correction for the longest sound waves, which phono3py's mesh samples poorly, gives 7% of the conductivity. In grains of 100 nm, whose walls scatter every phonon, it is 2.42 W/(m K), or 90% as much. That includes 0.39 W/(m K) of tunnelling, which was calculated again with the walls' scattering added to the modes' widths. Of the heat in those grains, tunnelling aside, half is carried below 109 cm⁻¹ and nine tenths below 257, and the lowest three branches carry 40%. With tunnelling, the conductivity within such a grain is 2.28 W/(m K) along a, 2.32 along b and 2.49 along c. Tunnelling isn't calculated again for the mean values without four-phonon scattering and with one isotope of each element, but is held at 0.39 W/(m K).", "By the fitted force constants, the lowest optical mode at Γ is 32 cm⁻¹, with 98% of its kinetic energy on O (51% on O2 and 46% on O1); and the lowest mode of the waves that double the cell, at q = (1, 0, 1/2), is 69 cm⁻¹, with 55% of its kinetic energy on O (30% on O2 and 25% on O1) and 45% on Ba. Under 40 cm⁻¹ the fit can be off by tens of cm⁻¹, and can hide a weak instability. A mode can be low because its atoms are heavy, so these shares needn't show which atom is held most loosely.", "In its harmonic spectrum, by frozen waves, a mode at Γ or on the zone's boundary is too soft, beside the calculation's noise, to be sure of its frequency or that it's real.", "The remaining notes are on the crystal's structure and ground state.", "The lowest calculated mixture of competing phases rests on the fitted energy of W, with which that metal's compounds are usually off by 0.1 eV for each of its atoms, and seldom by over 0.3. Alloys and other metal-rich compounds of W are left out in r²SCAN+U, and one of them might lower the mixture."]}, "run_times": {"this_property": ["Drawing of randomly displaced supercells: 2 s on 4 vCPUs (AMD EPYC).", "r²SCAN+U single point (100 atoms, 6 k-points, spin-polarised): 27 min on 32 vCPUs (Intel Xeon).", "r²SCAN+U single point, 2 runs (100 atoms, spin-polarised): 7.8 min (6 k-points) and 13 min (12 k-points) on 16 vCPUs (AMD EPYC).", "r²SCAN+U single point, 71 runs (spin-polarised): from 27 s (60 atoms, 6 k-points) to 6.2 min (100 atoms, 12 k-points) on 16 vCPUs (AMD EPYC), summing to 1.7 h.", "PBEsol+U single point, 4 runs (20 atoms, spin-polarised): from 13 s (24 k-points, light settings) to 23 s (36 k-points) on 4 vCPUs (AMD EPYC), summing to 68 s.", "PBEsol+U search for the lowest filling of the orbitals, 2 runs (20 atoms, 8 k-points, spin-polarised, light settings): 7 to 76 s each on 4 vCPUs (AMD EPYC).", "PBEsol+U relaxation, 2 runs (20 atoms, spin-polarised): 23 s (150 k-points, 2 steps) and 31 s (36 k-points, 9 steps) on 16 vCPUs (AMD EPYC).", "PBEsol+U single point with band energies, 2 runs (20 atoms, 150 k-points, spin-polarised): 37 s (bands at 60 k-points) and 57 s (bands at 132 k-points) on 16 vCPUs (AMD EPYC).", "PBEsol+U DFPT permittivity and Born charges with their ground state (20 atoms, 60 k-points, further k-points of its own for the field's response, spin-polarised): 2.2 min on 16 vCPUs (AMD EPYC).", "phono3py and FourPhonon, phonon Boltzmann transport with three-phonon scattering and randomly sampled four-phonon processes, after a fit of force constants to given forces (10 atoms, 882 three-phonon q-points): 5.4 min on 16 vCPUs (AMD EPYC).", "Together these used 50 vCPU-hours."]}}